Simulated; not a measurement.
{"formula": "CaAl2O4", "space_group": "P2_1/m", "property": "surface energy and band edges", "of": {"face": "(1 0 1)", "termination": "AlO, with AlO3 at 0.19 Å beneath it as cut"}, "method": {"name": "r²SCAN on a slab, with HSE06 for the band edges that are marked so", "program": "dft", "known_error": "In our tests on ten faces, ionisation energies were on average 0.4 eV off in HSE06 and 0.8 in r²SCAN, and up to 1.1 and 1.7 too low (MgO), and seven faces' affinities 0.3 and 0.4 eV off on average, and up to 0.9 and 1.2; the surface energy is untested."}, "notes": ["The band edges are the crystal's own, and leave out the face's states in the gap.", "The cut breaks 10.8 Al–O (1.88 to 1.91 Å) and 5.4 Ca–O (2.33 Å) bonds per nm², for the two new faces together.", "The slab is bare and stoichiometric. A learned potential (PET-OMat) chose its cut and starting positions, from which r²SCAN relaxed it, with its middle held. A reconstruction may have been missed.", "The remaining notes are on the crystal's structure and ground state.", "The gap in r²SCAN is typically 20 to 30% too narrow, by our tests."], "values": {"surface_energy_J_per_m2": 1.22, "ionisation_energy_eV": 5.97, "electron_affinity_eV": 0.27, "ionisation_energy_hse06_eV": 6.68, "electron_affinity_hse06_eV": -0.2, "gap_at_face_eV": 4.89, "empty_surface_states_below_conduction_bottom_eV": 0.81, "tensile_surface_stress_averaged_over_directions_N_per_m": 3.1, "outer_atoms_move_out_from_slab_middle_A": {"Al": -0.15, "O": 0.16}}, "structure": {"cell": {"a": 5.559, "b": 3.761, "c": 7.052, "beta": 101.4}, "sites": [["Ca", "2e", 0.2313, 0.25, 0.4282], ["Al", "2e", 0.3464, 0.25, 0.8712], ["Al", "2e", 0.8442, 0.25, 0.8877], ["O", "2e", 0.0424, 0.25, 0.6969], ["O", "2e", 0.1433, 0.25, 0.0746], ["O", "2e", 0.5568, 0.25, 0.6934], ["O", "2e", 0.6421, 0.25, 0.0715]], "relaxed_in": "r²SCAN", "starting_structure": "a calculated one from the Materials Project", "slab": {"atoms": 70, "thickness_A": 19.6, "surface_cell": {"a": 3.76, "b": 9.8, "gamma": 90.0}}}, "ground_state": {"method": "r²SCAN", "program": "dft", "energy_above_hull_meV_per_atom": 0, "magnetic_order": "none"}, "run_times": {"this_property": ["The learned potential PET-OMat, first guess at the structure, which DFT may not use (14 atoms): 8 s on 4 vCPUs (Intel Xeon).", "The learned potential PET-OMat, screening and relaxations of candidate slabs, 3 runs (at most 128 atoms): from 39 s (1 face) to 5.5 min (15 faces) on 16 vCPUs, summing to 6.8 min.", "r²SCAN relaxation in a fixed cell, 6 runs (cell with vacuum): from 13 s (28 atoms, 15 k-points, 5 steps) to 2.0 min (42 atoms, 10 k-points, 5 steps) on 16 vCPUs, summing to 4.6 min.", "r²SCAN single point, 5 runs (cell with vacuum): from 11 s (42 atoms, 18 k-points) to 22 s (70 atoms, 18 k-points) on 16 vCPUs (AMD EPYC), summing to 74 s.", "r²SCAN single point, 7 runs: from 10 s (14 atoms, 84 k-points) to 73 s (42 atoms, 6 k-points, cell with vacuum) on 4 vCPUs, summing to 3.6 min.", "r²SCAN single point with band energies, 3 runs (cell with vacuum): from 19 s (42 atoms, 24 k-points, bands at 33 k-points) to 47 s (70 atoms, 12 k-points, bands at 29 k-points) on 16 vCPUs (AMD EPYC), summing to 1.9 min.", "r²SCAN single point with band energies, 2 runs (14 atoms, bands at 1 k-point): 8 s (36 k-points) and 9 s (48 k-points) on 4 vCPUs (Intel Xeon).", "HSE06 single point with band energies (14 atoms, 36 k-points, bands at 4 k-points): 34 s on 16 vCPUs (AMD EPYC).", "HSE06 single point, 3 runs (cell with vacuum): from 60 s (28 atoms, 12 k-points) to 3.1 min (42 atoms, 8 k-points) on 16 vCPUs (AMD EPYC), summing to 6.2 min.", "Together these used 5.9 vCPU-hours.", "These runs were for 3 cuts of its faces together."]}}